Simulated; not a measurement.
{"formula": "Hf3Rh4Ge2Si2", "space_group": "Immm", "property": "relaxed structure and formation energy", "method": {"name": "r²SCAN", "program": "dft", "known_error": "On alloys and other crystals with few anions or none in our tests, it missed measured formation enthalpies by 0.05 eV per atom and volumes by 1.5% on average. Its competing phases and elements may have used any of our builds. Put on one zero, their energies agreed within 0.13 meV per atom in nine of ten, but about one magnetic run in fifty ended in another state."}, "notes": ["A learned potential took the relaxation's first steps, and DFT finished it. No distortion of lower symmetry was looked for, except any that an order of spins or orbitals brings, so the crystal may be unstable against one.", "The values with spin–orbit coupling rest on a further run, with no atom moved. All the others leave it out.", "The hull is built from a list of measured and predicted phases of these elements, in the same method. Most of those were relaxed by a learned potential and then loosely by DFT, which in a few left the potential's cell as it was.", "In our tests the cohesive energies of 22 transition metals missed by 0.4 eV per atom on average, and a compound carries its elements' errors in proportion.", "The states at the Fermi level are averaged over about 0.1 eV.", "A label such as Hf1 counts that element's sites, in the structure's order.", "Our list of phases has no other structure of this formula, so none was compared."], "values": {"formation_energy_eV_per_atom": -0.968, "energy_above_hull_meV_per_atom": 4, "cohesive_energy_eV_per_atom": 6.24, "band_gap_eV": 0.0, "states_at_fermi_level_per_eV_per_atom": 0.43, "unenhanced_sommerfeld_coefficient_mJ_per_K2_per_mol_of_atoms": 1.01, "density_g_per_cm3": 11.02, "volume_Å3_per_atom": 15.74, "magnetic_order": "none", "formation_energy_with_spin_orbit_eV_per_atom": -0.967, "band_gap_with_spin_orbit_eV": 0.0, "states_at_fermi_level_with_spin_orbit_per_eV_per_atom": 0.43, "dimensions_of_bonding": 3, "is_polar": false, "nearest_neighbours_Å": {"Rh–Si": 2.42, "Rh–Ge": 2.43, "Hf–Si": 2.82, "Hf–Ge": 2.83}, "neighbours": {"Hf1": "4 Ge at 2.83 Å, 2 Si at 2.86 Å and 8 Rh at 3.32 Å", "Hf2": "2 Si at 2.82 Å, 4 Ge at 2.87 Å, 6 Rh (4 at 2.87 and 2 at 2.96 Å) and 1 Hf at 3.32 Å", "Rh": "3 Si (2 at 2.42 and 1 at 2.49 Å), 1 Ge at 2.43 Å, 3 Rh (1 at 2.78 and 2 at 2.80 Å) and 5 Hf (2 at 2.87, 1 at 2.96 and 2 at 3.32 Å)", "Ge": "2 Rh at 2.43 Å (147° apart), 1 Ge at 2.69 Å and 6 Hf (2 at 2.83 and 4 at 2.87 Å)", "Si": "6 Rh (4 at 2.42 and 2 at 2.49 Å) and 3 Hf (2 at 2.82 and 1 at 2.86 Å)"}, "shortest_distances_of_other_pairs_Å": {"Si–Si": 3.82, "Ge–Si": 3.98}, "lowest_mixture_of_other_formulas": [{"formula": "HfRhSi", "space_group": "Pnma", "share_of_atoms": 0.506, "formation_energy_eV_per_atom": -1.12, "structure_is_from": "the Materials Project"}, {"formula": "Hf4Rh7Ge6", "space_group": "Im-3m", "share_of_atoms": 0.442, "formation_energy_eV_per_atom": -0.866, "structure_is_by_analogy": true}, {"formula": "RhSi", "space_group": "Pnma", "share_of_atoms": 0.026, "formation_energy_eV_per_atom": -0.846, "structure_is_from": "the Materials Project"}, {"formula": "Ge", "share_of_atoms": 0.026}], "energy_above_that_mixture_meV_per_atom": 4}, "structure": {"cell": {"a": 3.816, "b": 6.871, "c": 13.207}, "sites": [["Hf", "2a", 0, 0, 0], ["Hf", "4j", 0.5, 0, 0.3742], ["Rh", "8l", 0, 0.2975, 0.3238], ["Ge", "4h", 0, 0.196, 0.5], ["Si", "4i", 0, 0, 0.2167]], "relaxed_in": "r²SCAN", "before_relaxation": {"source": "a guess, made by putting other elements into another crystal's structure, and relaxing or resizing it with learned potentials", "space_group": "Immm", "cell": {"a": 3.842, "b": 6.818, "c": 13.16}, "sites": [["Hf", "2a", 0, 0, 0], ["Hf", "4j", 0.5, 0, 0.3711], ["Rh", "8l", 0, 0.2965, 0.3236], ["Ge", "4h", 0, 0.1949, 0.5], ["Si", "4i", 0, 0, 0.2155]]}}, "notes_on_the_results": {"notes": ["The formation energy is relative to hcp Hf, fcc Rh, diamond Ge and diamond Si.", "The relaxed crystal is itself among the listed phases, one built by analogy with a form of Hf₃Ni₄Ge₂Si₂.", "No lower state came from starting with parallel spins."]}, "run_times": {"relaxation_and_ground_state": ["The learned potential PET-MAD, first guess at the structure, which DFT may not use (11 atoms): 11 s on 4 vCPUs (Intel Xeon).", "r²SCAN single point, 5 runs (11 atoms): from 12 s (192 k-points, light settings) to 27 s (192 k-points, spin-polarised, light settings) on 4 vCPUs (AMD EPYC), summing to 97 s.", "r²SCAN relaxation (11 atoms, 240 k-points, 6 steps): 18 s on 16 vCPUs (AMD EPYC).", "r²SCAN single point with band energies (11 atoms, 240 k-points, bands at 210 k-points): 14 s on 16 vCPUs (AMD EPYC).", "r²SCAN single point with density of states (11 atoms, 135 k-points, 1,080-point k-mesh for the density of states): 11 s on 16 vCPUs (AMD EPYC).", "r²SCAN+SOC single point with density of states (11 atoms, 135 k-points, 1,080-point k-mesh for the density of states): 38 s on 16 vCPUs (AMD EPYC).", "Together these used 29 vCPU-minutes."]}}